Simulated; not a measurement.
{"formula": "Rb3KZn2Pb2", "space_group": "Pm", "property": "spin–orbit splittings at the band edges", "method": {"name": "r²SCAN with spin–orbit coupling", "program": "dft", "known_error": "In our tests on 11 semiconductors with no atom heavier than tellurium, r²SCAN's split-off energies were typically 5% under the measured ones (in Carrier and Wei, arXiv:cond-mat/0403409), while its gaps are usually too narrow, and its spin splittings have had only one test against measurement (Sakano et al., arXiv:1205.3005)."}, "notes": ["The bands, and so the gap, were made self-consistent with spin–orbit coupling, with no atom moved.", "Coordinates of k are in the reciprocal axes of the conventional cell.", "The remaining notes are on the crystal's structure and ground state.", "Without spin–orbit coupling, the gap in r²SCAN of a compound of Pb, Bi or Po can be far wider than the real one, as it is in PbTe and Bi₂Te₃."], "structure": {"cell": {"a": 6.908, "b": 6.698, "c": 7.187, "beta": 107.81}, "sites": [["Rb", "1a", 0, 0, 0], ["Rb", "1a", 0.3453, 0, 0.6719], ["Rb", "1b", 0.0468, 0.5, 0.3447], ["K", "1b", 0.7084, 0.5, 0.6767], ["Zn", "2c", 0.5226, 0.2491, 0.1782], ["Pb", "1a", 0.7678, 0, 0.4292], ["Pb", "1b", 0.2893, 0.5, 0.919]], "relaxed_in": "r²SCAN", "starting_structure": "a calculated one from the Open Quantum Materials Database"}, "values": {"r²SCAN_gap_without_the_coupling_eV": 0.5, "r²SCAN_gap_with_the_coupling_eV": 0.52, "valence_top_at": "near k = (0.12, 0.37, 0.25)", "conduction_bottom_at": "near k = (0, 0, 0.04)", "valence_spin_splitting_meV": 17, "conduction_spin_splitting_meV": 41, "conduction_spin_splitting_coefficient_α_eV_Å": 0.81}, "ground_state": {"method": "r²SCAN", "program": "dft", "energy_above_hull_meV_per_atom": 9, "magnetic_order": "none"}, "notes_on_the_results": {"notes": ["Without the coupling, neither edge is a threefold level that lies clear of the other bands, so no split-off energy is given.", "Spins at the valence edge: the band's two branches lie 17 meV apart. The edge is a valley away from the k-points at which time reversal makes them meet, so it has no linear coefficient. Of such points the band comes nearest to the edge at the zone-boundary point k = (0.5, 0, −0.5), 62 meV lower, near which its branches part by 2αk, with α of 0.06 eV Å along [0 1 0], under 0.05 roughly along [1 0 2], and next to nothing at right angles to both.", "Spins at the conduction edge: the band's two branches lie 41 meV apart. The edge lies 0.038 Å⁻¹ from Γ, where time reversal makes them meet, and 15 meV lower than the band there. Near Γ they part by 2αk, with a linear coefficient α of 0.81 eV Å roughly across [3 0 1] and next to nothing along it. The spins mix Rashba's pattern with Dresselhaus's. Their component along any one axis makes up at most 56% of their squared length, with each direction of k weighted by its splitting squared. But the spin–orbit field that splits the branches keeps less to one axis than the spins do, since they follow it more fully along some axes than along others. The field's share, which is the largest α² over the sum of α² along α's three principal axes, is 52%, and counts as the overall share. Rashba's pattern makes up 60% of the spins' squared length, with the same weights."]}, "run_times": {"this_property": ["r²SCAN+SOC single point with band energies (8 atoms, 48 k-points, with a search for the band edges over many further k-points): 72 s on 16 vCPUs (Intel Xeon)."]}}